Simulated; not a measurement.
{"formula": "Y2Pt3CuSi4", "space_group": "P-4m2", "property": "relaxed structure and formation energy", "method": {"name": "r²SCAN", "program": "dft", "known_error": "On alloys and other crystals with few anions or none in our tests, it missed measured formation enthalpies by 0.05 eV per atom and volumes by 1.5% on average. Its competing phases and elements may have used one too. Put on one zero, their energies agreed within 0.13 meV per atom in nine of ten, but about one magnetic run in fifty ended in another state."}, "notes": ["A learned potential took the relaxation's first steps, and DFT finished it. No distortion of lower symmetry was looked for, except any that an order of spins or orbitals brings, so the crystal may be unstable against one.", "The values with spin–orbit coupling rest on a further run, with no atom moved. All the others leave it out.", "The hull is built from a list of measured and predicted phases of these elements, in the same method. Most of those were relaxed by a learned potential and then loosely by DFT, which in a few left the potential's cell as it was.", "In our tests the cohesive energies of 22 transition metals missed by 0.4 eV per atom on average, and a compound carries its elements' errors in proportion.", "The states at the Fermi level are averaged over about 0.1 eV.", "A label such as Pt1 counts that element's sites, in the structure's order.", "The formation energy is relative to hcp Y (ferromagnetic in r²SCAN, unlike the real metal; the moments lower that metal by about 40 meV per Y atom), fcc Pt, fcc Cu and diamond Si.", "Our list of phases has no other structure of this formula, so none was compared."], "values": {"formation_energy_eV_per_atom": -1.051, "energy_above_hull_meV_per_atom": 0, "cohesive_energy_eV_per_atom": 5.84, "band_gap_eV": 0.0, "states_at_fermi_level_per_eV_per_atom": 0.34, "unenhanced_sommerfeld_coefficient_mJ_per_K2_per_mol_of_atoms": 0.81, "density_g_per_cm3": 9.24, "volume_Å3_per_atom": 16.87, "magnetic_order": "none", "formation_energy_with_spin_orbit_eV_per_atom": -1.046, "band_gap_with_spin_orbit_eV": 0.0, "states_at_fermi_level_with_spin_orbit_per_eV_per_atom": 0.36, "dimensions_of_bonding": 3, "is_polar": false, "nearest_neighbours_Å": {"Pt–Si": 2.4, "Cu–Si": 2.44, "Y–Si": 3.13}, "neighbours": {"Y": "8 Si (4 at 3.13 and 4 at 3.25 Å), 6 Pt (4 at 3.18 and 2 at 3.20 Å) and 2 Cu at 3.20 Å [1 more Si at 3.75 Å]", "Pt1": "4 Si at 2.44 Å, 4 Cu at 2.92 Å and 4 Y at 3.20 Å", "Pt2": "5 Si (1 at 2.40 and 4 at 2.41 Å) and 4 Y at 3.18 Å", "Cu": "4 Si at 2.44 Å, 4 Pt at 2.92 Å and 4 Y at 3.20 Å", "Si1 and Si2": "4 Pt at 2.41 Å, 4 Si at 2.92 Å and 4 Y at 3.25 Å", "Si3": "3 Pt (1 at 2.40 and 2 at 2.44 Å), 2 Cu at 2.44 Å and 4 Y at 3.13 Å [1 more Y at 3.75 Å]"}, "shortest_distances_of_other_pairs_Å": {"Pt–Pt": 3.84}, "lowest_mixture_of_other_formulas": [{"formula": "YPt2Si2", "space_group": "P4/nmm", "share_of_atoms": 0.5, "formation_energy_eV_per_atom": -1.167, "structure_is_from": "the Materials Project"}, {"formula": "YPtCuSi2", "space_group": "P4/nmm", "share_of_atoms": 0.5, "formation_energy_eV_per_atom": -0.9, "structure_is_by_analogy": true}], "energy_above_that_mixture_meV_per_atom": -18}, "structure": {"cell": {"a": 4.124, "c": 9.919}, "sites": [["Y", "2g", 0, 0.5, 0.2466], ["Pt", "1a", 0, 0, 0], ["Pt", "2g", 0, 0.5, 0.626], ["Cu", "1b", 0.5, 0.5, 0], ["Si", "1c", 0.5, 0.5, 0.5], ["Si", "1d", 0, 0, 0.5], ["Si", "2g", 0, 0.5, 0.868]], "relaxed_in": "r²SCAN", "before_relaxation": {"source": "a calculated one from the Alexandria database", "space_group": "P-4m2", "cell": {"a": 4.146, "c": 9.989}, "sites": [["Y", "2g", 0, 0.5, 0.2463], ["Pt", "1a", 0, 0, 0], ["Pt", "2g", 0, 0.5, 0.6256], ["Cu", "1b", 0.5, 0.5, 0], ["Si", "1c", 0.5, 0.5, 0.5], ["Si", "1d", 0, 0, 0.5], ["Si", "2g", 0, 0.5, 0.8666]]}}, "notes_on_the_results": {"notes": ["The relaxed crystal is itself among the listed phases, one from Alexandria.", "No lower state came from starting with parallel spins."]}, "run_times": {"relaxation_and_ground_state": ["The learned potential PET-MAD, first guess at the structure, which DFT may not use (10 atoms): 9 s on 4 vCPUs (Intel Xeon).", "r²SCAN single point, 5 runs (10 atoms): from 9 s (196 k-points, light settings) to 22 s (196 k-points, spin-polarised, light settings) on 4 vCPUs (AMD EPYC), summing to 83 s.", "r²SCAN relaxation (10 atoms, 256 k-points, 6 steps): 11 s on 16 vCPUs (AMD EPYC).", "r²SCAN single point with band energies (10 atoms, 256 k-points, bands at 144 k-points): 14 s on 16 vCPUs (AMD EPYC).", "r²SCAN single point with density of states (10 atoms, 147 k-points, 1,176-point k-mesh for the density of states): 26 s on 4 vCPUs (AMD EPYC).", "r²SCAN+SOC single point with density of states (10 atoms, 147 k-points, 1,176-point k-mesh for the density of states): 31 s on 16 vCPUs (AMD EPYC).", "Together these used 23 vCPU-minutes."]}}